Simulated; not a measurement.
{"formula": "LaYTe3", "space_group": "Cmcm", "property": "point defect", "of": {"defect": "Zr on Y's site"}, "method": {"name": "r²SCAN+rVV10 supercell at one k-point, searched from several starting structures in PBEsol, corrected for its size, and set against HSE06's band edges", "program": "VASP 6.6.1, with our DFT code for the band edges and the permittivity, and pydefect 0.10.1 for the correction"}, "notes": ["Charges from +1 to −1 were calculated, in a supercell of 50 atoms whose images lie 10.9 Å apart. There, at one mean-value k-point, away from Γ, VASP relaxed eleven defect structures with PBEsol, and then, with r²SCAN+rVV10, the best at each charge that the defect held. A relaxation stops, often at its first step in the second functional, once it is predicted to gain under 4 meV more in the first or 8 meV in the second, and that gain is counted. One that runs out of steps may have up to 50 meV left. The size correction (after Kumagai and Oba) uses a static permittivity of 17 to 20 by axis.", "Only the nearest neighbours are listed, so longer bonds may be left out.", "The remaining notes are on the crystal's structure and ground state.", "With spin–orbit coupling a gap in r²SCAN+rVV10 is usually too narrow, so it needn't be nearer the real one than the gap without."], "caution": "Some of these results are doubtful; see the notes after them.", "structure": {"cell": {"a": 4.362, "b": 14.216, "c": 10.85}, "sites": [["La", "4c", 0, 0.25, 0.25], ["Y", "4a", 0, 0, 0], ["Te", "4c", 0, 0.9134, 0.25], ["Te", "8f", 0, 0.3549, 0.562]], "relaxed_in": "r²SCAN+rVV10", "starting_structure": "a calculated one from the Alexandria database"}, "values": {"host_band_gap_eV": 0.57, "stable_charges": [1, 0], "transition_levels": [{"charges": "+1/0", "above_valence_band_eV": 0.55, "below_conduction_band_eV": 0.02, "kind": "shallow donor"}], "formation_energy_with_fermi_level_at_valence_band_top_eV": {"+1": -0.22, "0": 0.33}, "formation_energy_with_fermi_level_in_mid_gap_eV": 0.07, "growth_for_these_energies": {"favours_the_defect": "most", "chemical_potentials_from_elements_at_0_K_eV": {"Zr": -1.05, "Y": -2.56}, "in_equilibrium_with": ["solid Y₂Te₃ from the Materials Project", "solid Zr₅Te₈ (structure by analogy)", "solid ZrTe from the Materials Project"]}}, "ground_state": {"method": "r²SCAN+rVV10", "program": "our DFT code", "energy_above_hull_meV_per_atom": 5, "magnetic_order": "none"}, "notes_on_the_results": {"notes": ["Aligned by the mean electrostatic potential, HSE06's valence-band top lies 0.19 eV below r²SCAN+rVV10's, and its conduction-band bottom 0.07 eV above r²SCAN+rVV10's, whose gap is 0.31 eV with the supercell's settings. These values leave out spin–orbit coupling, which narrows the ground state's gap by 0.17 eV. Unless it is said below, a deep level stays put while those edges move, so its depth changes by that edge's shift.", "The level (+1/0) is shallow: no deeper state of its electron was found by a search that began in PBEsol, and a hydrogen-like model with a calculated band mass of 0.58 free-electron masses binds it by roughly 0.022 eV.", "At a charge of +1, it has 6 Te at 2.88 to 2.95 Å, where Y had 6 Te at 2.98 to 3.08 Å.", "These energies put the crystal 5 meV per atom above its competing phases of other formulas, which is within the functional's error, so it is taken as level with them, which narrows the chemical potentials' range or fixes them.", "Where Zr has a partly filled d or f shell, its levels are less sure, since r²SCAN misplaces such a shell. Much of the conduction-band bottom lies on La, whose 4f levels r²SCAN+rVV10 misplaces, so the defect's levels are less sure than usual. At a charge of −1 the extra electrons spread widely from each of the search's usual starting structures that settled in PBEsol, whose conduction band lies too low. So four distorted starting structures were relaxed again at a k-point where that band lies 0.50 eV higher. None gave a settled structure with those electrons localised in the gap. A DX centre isn't ruled out.", "With the Fermi level at the valence-band top, the formation energy is 1.22 eV at a charge of −1. By these runs that charge is never stable, and in a larger cell the defect may not keep it.", "With the Fermi level less than 0.22 eV above the valence-band top its energy is below zero, so it would form until it had pushed the Fermi level back.", "The remaining notes are on the crystal's structure and ground state.", "In r²SCAN+rVV10, a gap as narrow as this crystal's is often half the real one, or less."], "on_the_method": {"known_error": "Twenty donors' levels were 0.15 eV from measured ones on average, but the seven deeper than 0.1 eV were 0.4 off and the worst 1.4; formation energies were 0.5 eV off for Schottky and Frenkel pairs, nearly all in halides, and a like calculation of neutral oxygen vacancies was 0.8 eV off."}}, "run_times": {"this_property": ["Our DFT code, r²SCAN single point, 2 runs (10 atoms): 12 s (48 k-points) and 18 s (108 k-points) on 4 vCPUs (AMD EPYC).", "Our DFT code, r²SCAN single point with band energies (10 atoms, 80 k-points, bands at 102 k-points): 14 s on 16 vCPUs (AMD EPYC).", "Our DFT code, r²SCAN single point with band energies (10 atoms, 80 k-points, bands at 19 k-points): 16 s on 4 vCPUs (AMD EPYC).", "Our DFT code, HSE06 single point with band energies (10 atoms, 48 k-points, bands at 1 k-point): 4.0 min on 16 vCPUs (AMD EPYC).", "Our DFT code, r²SCAN single point with band energies (10 atoms, 81 k-points, bands at 4 k-points): 12 s on 4 vCPUs (AMD EPYC).", "Our DFT code, r²SCAN DFPT Γ-point phonons, permittivity and Born charges with their ground state (10 atoms, 108 k-points, further k-points of its own for the field's response): 1.9 min on 16 vCPUs (AMD EPYC).", "pydefect, finite-size charge corrections, 12 runs: 2 to 3 s each on 4 vCPUs, summing to 32 s.", "Its runs, timed or not, include those on the perfect crystal, and any on an element, but not those behind its hull of competing phases."]}}